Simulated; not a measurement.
{"formula": "BeSe", "space_group": "P4_2/mnm", "property": "electric field gradients and quadrupole couplings", "method": {"name": "r²SCAN", "program": "dft", "known_error": "In our tests on 74 crystals, 83 quadrupole couplings of various elements lay typically 10% from the measured ones, and within 25% four times in five, though small ones can be far off."}, "notes": ["The gradients are for atoms at rest. Vzz is the tensor's principal value of largest size. A coupling is the size of eQVzz/h, for the isotope's tabulated quadrupole moment Q (Stone, IAEA, INDC(NDS)-0833, 2021).", "The remaining notes are on the crystal's structure and ground state.", "The gap in r²SCAN is typically 20 to 30% too narrow, by our tests."], "values": {"sites": {"Be": {"Vzz_1e21_V_per_m2": -0.07, "asymmetry": 0.76, "Vzz_axis": "along c", "isotope": "9Be", "quadrupole_coupling_size_MHz": 0.089, "highest_NQR_line_MHz": 0.049}, "Se": {"Vzz_1e21_V_per_m2": -4.23, "asymmetry": 0.65}}}, "structure": {"cell": {"a": 6.267, "c": 3.666}, "sites": [["Be", "4f", 0.1691, 0.1691, 0], ["Se", "4g", 0.191, 0.809, 0]], "relaxed_in": "r²SCAN", "starting_structure": "a calculated one from the Alexandria database"}, "ground_state": {"method": "r²SCAN", "program": "dft", "energy_above_hull_meV_per_atom": 62, "magnetic_order": "none"}, "notes_on_the_results": {"notes": ["The remaining notes are on the crystal's structure and ground state.", "The crystal lies 62 meV per atom above another structure of this formula, one from the Materials Project in space group F-43m."]}, "run_times": {"this_property": ["r²SCAN single point with electric field gradients (8 atoms, 250 k-points): 8 s on 4 vCPUs (AMD EPYC)."]}}